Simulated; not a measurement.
{"reaction": "BF3(OMe2) → BF3 + Me2O", "what": "Loss of OMe2 from (dimethyl ether)trifluoroboron as a neutral molecule, in the gas", "ligands": {"OMe2": "dimethyl ether"}, "about": "Each species is calculated as one uncharged molecule in vacuum, in its lowest form found, whatever its form in a real solid, liquid or vapour. Molecules are chosen to fill series, and some have never been made.", "series": ["Loss of OMe2 from MF3(OMe2) as a neutral molecule, in the gas", "Loss of L from BF3L as a neutral molecule, in the gas", "Loss of OMe2 from B(OMe2)Z3 as a neutral molecule, in the gas"], "method": {"program": "The DFT code, in Gaussian basis sets, with all electrons and scalar relativity (X2C).", "structures": "Shapes, conformers and spins were searched with the learned potential OrbMol-v2. The lowest few of each spin were then relaxed in PBE0-D3(BJ), which also gave the harmonic vibrations. That used x2c-TZVPPall on C and H, and the energies' basis on other atoms.", "energies": "Single points on those structures, each with a search for lower electronic states, in x2c-TZVPPall (quadruple zeta from K on) with added diffuse functions, and with no counterpoise correction. Open shells are unrestricted, and so is a singlet where that lowers it. Each species has the spin that is lowest in ωB97M-V, which is the main method. ωB97M(2) is a double hybrid.", "CCSD(T)": "On restricted Hartree–Fock orbitals, in x2c-TZVPPall, plus MP2's change on going to x2c-QZVPPall with added diffuse functions. Hf to Hg instead have cc-pwCVTZ-PP and cc-pwCVQZ-PP, with core potentials. The valence is correlated, with any shells just under it, and the rest is frozen. It isn't extrapolated to a complete basis.", "thermal_terms": "An ideal gas at 1 bar, of rigid rotors with PBE0-D3(BJ)'s unscaled harmonic vibrations. The entropy of modes under about 100 cm⁻¹ is damped by Grimme's formula. Only one conformer counts, so entropies and free energies of floppy molecules are rough. All the methods share these terms, and the spin–orbit shift.", "charges_and_bond_orders": "Intrinsic charges and spin populations come from the DFT code's own form of intrinsic atomic orbitals, and bond orders are Wiberg–Mayer indices in similar orbitals.", "spin_orbit_coupling": "Only degenerate radicals' first-order lowering is counted, from their PBE0 orbitals, or for a free atom from the DFT code's built-in PBE atom."}, "check_against_measurements": "On 25 measured binding enthalpies of neutral ligands (mostly CO on transition metals, and amines and ethers on group 13), ωB97M-V is off by a mean of 13 kJ/mol (12%), and misses the marks that were set beforehand. Its changes between like molecules are 52% off, and 23 of the 27 clear ones have the right sign. The other methods' mean errors are PBE0-D3(BJ) 14% (a miss), r²SCAN-D4 17% (a miss), ωB97M(2) 27% (a miss), CCSD(T) 9.9% on 18. CCSD(T)'s leaves out 2 cases with a free Cu atom or opposed spins, withheld by a rule made after this check showed that such values can be far off.", "check_of_the_search": "Of 139 random reactions that were searched again, with 2.5 times the effort and other random starts, 0 of 263 species and 2 of 32 saddles came out over 4 kJ/mol lower. The largest fall in a barrier was 41 kJ/mol (13%). The reaction enthalpies moved by a mean of 0.1 kJ/mol (0.04%). That leaves out 1 whose repeat hadn't ended.", "products_less_reactants": {"enthalpy_at_298_K_kJ_per_mol": {"ωB97M-V": 60.6, "PBE0-D3(BJ)": 53.8, "r²SCAN-D4": 60.5, "ωB97M(2)": 59.7, "CCSD(T)": 60.6}, "agreement": "The 5 values agree on its sign. They span 7 kJ/mol, or 11% of ωB97M-V's.", "its_parts_kJ_per_mol": {"ωB97M-V electronic energy": 67.6, "spin–orbit shift": 0.0, "PBE0-D3(BJ) zero-point energy": -8.4, "heating to 298 K": 1.4}, "PBE0-D3(BJ)_entropy_at_298_K_J_per_mol_K": 155, "ωB97M-V_Gibbs_energy_at_1_bar_kJ_per_mol": {"298 K": 14, "500 K": -17, "700 K": -48}, "D3(BJ)_dispersion's_part_of_PBE0's_value_kJ_per_mol": 8.4}, "the_broken_bond_in_PBE0-D3(BJ)": {"ligand": "OMe2", "distances_Å": {"B–O": 1.678}, "bond_order": 0.49, "relaxed_force_constant_N_per_m": 83, "ligand's_intrinsic_charge_e": 0.33, "ligand's_Bader_charge_e": 0.08, "electronic_energy_to_part_the_unrelaxed_fragments_kJ_per_mol": 145, "their_relaxation_afterwards_kJ_per_mol": {"the rest": -78, "the ligand": -5}}, "ceilings_on_the_rate": {"method": "A rough ceiling, as no path was searched: the equilibrium constant, times the rate at which the two products would rejoin if every collision of hard spheres 5 Å across did so, and at most kT/h. A barrier to rejoining, a change of spin or the need to line up makes the real rate lower, perhaps by powers of ten. It's the forward rate alone, in the high-pressure limit, so a small molecule at a reactor's pressure can be far slower, and a surface far faster. The rates aren't checked against measurements, and an error of 10 kJ/mol changes one 8-fold at 300 °C. The methods share their entropies, whose error can be tenfold too, and isn't in the spread.", "200 °C": {"log10_of_the_rate_per_s": {"ωB97M-V": 11.3, "PBE0-D3(BJ)": 12.1, "r²SCAN-D4": 11.3, "ωB97M(2)": 11.4, "CCSD(T)": 11.3}, "spread_across_methods_in_powers_of_ten": 0.8, "in_ωB97M-V": {"set_by": "the products' parting", "ΔH_kJ_per_mol": 58, "log10_of_the_prefactor_of_exp(−ΔH/RT)_per_s": 17.7}}, "300 °C": {"log10_of_the_rate_per_s": {"ωB97M-V": 12.4, "PBE0-D3(BJ)": 13.0, "r²SCAN-D4": 12.4, "ωB97M(2)": 12.5, "CCSD(T)": 12.4}, "spread_across_methods_in_powers_of_ten": 0.6, "in_ωB97M-V": {"set_by": "the products' parting", "ΔH_kJ_per_mol": 56, "log10_of_the_prefactor_of_exp(−ΔH/RT)_per_s": 17.6}}, "400 °C": "In every method it's at the cap that kT/h sets, 10^13.1 per s, so the energies don't limit it."}, "species": [{"species": "BF3(OMe2)", "name": "(dimethyl ether)trifluoroboron", "formula": "C2H6BF3O", "spin": "singlet", "starts_relaxed": {"by the learned potential": 32, "by DFT, until clearly higher": 1}, "in_PBE0-D3(BJ)": {"bonds_to_the_centre": [{"ligand": "F", "count": 3, "distances_Å": {"B–F": 1.354}, "bond_order": 0.86, "relaxed_force_constant_N_per_m": 531, "ligand's_intrinsic_charge_e": -0.41}, {"ligand": "OMe2", "count": 1, "distances_Å": {"B–O": 1.678}, "bond_order": 0.49, "relaxed_force_constant_N_per_m": 83, "ligand's_intrinsic_charge_e": 0.33}], "angles_degrees": {"F–B–F": [115, 116], "F–B–O": [103, 104]}, "centre's_charge_e": {"intrinsic": 0.93, "Bader": 2.47}, "dipole_moment_D": 5.44, "highest_filled_level_eV": -9.7, "orbital_gap_eV": 9.27, "zero_point_energy_kJ_per_mol": 250.9, "entropy_at_298_K_J_per_mol_K": 364, "strongest_harmonic_infrared_bands_[cm⁻¹,km/mol]": [[626, 292], [835, 199], [1094, 54], [1260, 336], [1302, 376]], "atoms_Å": "B 0.000 0.000 0.000; F -0.600 -0.110 -1.209; F -0.812 0.329 1.033; F 0.913 -0.973 0.277; C 1.596 1.807 1.016; O 0.939 1.378 -0.181; C 1.816 1.351 -1.312; H 0.845 1.822 1.799; H 1.994 2.807 0.848; H 2.397 1.111 1.270; H 2.212 2.355 -1.461; H 1.220 1.046 -2.165; H 2.625 0.640 -1.138"}}, {"species": "BF3", "name": "boron trifluoride", "formula": "BF3", "spin": "singlet", "starts_relaxed": {"by the learned potential": 16, "by DFT, until clearly higher": 3}, "in_PBE0-D3(BJ)": {"bonds_to_the_centre": [{"ligand": "F", "count": 3, "distances_Å": {"B–F": 1.311}, "bond_order": 0.97, "relaxed_force_constant_N_per_m": 722, "ligand's_intrinsic_charge_e": -0.36}], "angles_degrees": {"F–B–F": [120]}, "centre's_charge_e": {"intrinsic": 1.07, "Bader": 2.48}, "dipole_moment_D": 0.0, "highest_filled_level_eV": -12.24, "orbital_gap_eV": 11.96, "zero_point_energy_kJ_per_mol": 32.9, "entropy_at_298_K_J_per_mol_K": 255, "strongest_harmonic_infrared_bands_[cm⁻¹,km/mol]": [[474, 25], [690, 97], [1481, 890]], "atoms_Å": "B 0.000 0.000 0.000; F -0.401 -1.175 -0.421; F -0.479 1.091 -0.547; F 0.880 0.084 0.968"}}, {"species": "Me2O", "name": "dimethyl ether", "formula": "C2H6O", "smiles": "COC", "spin": "singlet"}], "run_times": ["search over shapes, conformers and spins, with the learned potential OrbMol-v2, 3 runs (4 to 13 atoms): 10 to 36 s each on 4 vCPUs (AMD EPYC).", "PBE0-D3(BJ) relaxations and vibrations, in the DFT code, 3 runs (4 to 13 atoms): 11 to 41 s each on 4 vCPUs (AMD EPYC).", "single points in four functionals, with PBE0's charges and bond orders, in the DFT code, 3 runs (4 to 13 atoms): 11 to 50 s each on 4 vCPUs (AMD EPYC).", "CCSD(T) in a triple-zeta basis, and MP2 in a quadruple-zeta one, in the DFT code (13 atoms): 47 s on 16 vCPUs (AMD EPYC).", "CCSD(T) in a triple-zeta basis, and MP2 in a quadruple-zeta one, in the DFT code (4 atoms): 6 s on 4 vCPUs (AMD EPYC).", "CCSD(T) in a triple-zeta basis, and MP2 in a quadruple-zeta one, in the DFT code (9 atoms): 9 s on 8 vCPUs (AMD EPYC).", "PBE0-D3(BJ) single points of the two unrelaxed fragments, in the DFT code (4 atoms): 5 s on 4 vCPUs (AMD EPYC)."]}